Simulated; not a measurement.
{"formula": "Pd14AuTe", "space_group": "Amm2", "property": "relaxed structure and formation energy", "method": {"name": "r²SCAN", "program": "dft", "known_error": "On alloys and other crystals with few anions or none in our tests, it missed measured formation enthalpies by 0.05 eV per atom and volumes by 1.5% on average. Its competing phases and elements may have used any of our builds. Put on one zero, their energies agreed within 0.13 meV per atom in nine of ten, but about one magnetic run in fifty ended in another state."}, "notes": ["A learned potential took the relaxation's first steps, and DFT finished it. No distortion of lower symmetry was looked for, except any that an order of spins or orbitals brings, so the crystal may be unstable against one.", "The values with spin–orbit coupling rest on a further run, with no atom moved and the spins started along c. All the others leave it out.", "The hull is built from a list of measured and predicted phases of these elements, in the same method. Most of those were relaxed by a learned potential and then loosely by DFT, which in a few left the potential's cell as it was.", "In our tests the cohesive energies of 22 transition metals missed by 0.4 eV per atom on average, and a compound carries its elements' errors in proportion.", "The states at the Fermi level are averaged over about 0.1 eV.", "A label such as Pd1 counts that element's sites, in the structure's order.", "The formation energy is relative to fcc Pd (ferromagnetic in r²SCAN, unlike the real metal; the moments lower that metal by about 10 meV per Pd atom), fcc Au and trigonal Te.", "Our list of phases has no other structure of this formula, so none was compared."], "caution": "Some of these results are doubtful; see the notes after them.", "structure": {"cell": {"a": 9.094, "b": 5.783, "c": 9.452}, "sites": [["Pd", "2a", 0, 0, 0], ["Pd", "2a", 0, 0, 0.4964], ["Pd", "4c", 0.2447, 0, 0.6756], ["Pd", "4c", 0.2458, 0, 0.1792], ["Pd", "4d", 0, 0.249, 0.7484], ["Pd", "4e", 0.5, 0.2489, 0.6096], ["Pd", "8f", 0.249, 0.247, 0.9282], ["Au", "2b", 0.5, 0, 0.3575], ["Te", "2b", 0.5, 0, 0.8589]], "relaxed_in": "r²SCAN", "before_relaxation": {"source": "a calculated one from the Alexandria database", "space_group": "Amm2", "cell": {"a": 9.218, "b": 5.784, "c": 9.592}, "sites": [["Pd", "2a", 0, 0, 0], ["Pd", "2a", 0, 0, 0.4974], ["Pd", "4c", 0.2459, 0, 0.6733], ["Pd", "4c", 0.2466, 0, 0.1757], ["Pd", "4d", 0, 0.2493, 0.7489], ["Pd", "4e", 0.5, 0.2493, 0.6031], ["Pd", "8f", 0.2486, 0.2479, 0.9254], ["Au", "2b", 0.5, 0, 0.3513], ["Te", "2b", 0.5, 0, 0.853]]}}, "values": {"formation_energy_eV_per_atom": -0.037, "energy_above_hull_meV_per_atom": 55, "cohesive_energy_eV_per_atom": 3.98, "band_gap_eV": 0.0, "states_at_fermi_level_per_eV_per_atom": 1.17, "unenhanced_sommerfeld_coefficient_mJ_per_K2_per_mol_of_atoms": 2.75, "density_g_per_cm3": 12.12, "volume_Å3_per_atom": 15.53, "magnetic_order": "ferromagnetic", "kind_of_order_is_decided_in_this_method": false, "net_moment_μB_per_formula_unit": 2.39, "formation_energy_with_spin_orbit_eV_per_atom": -0.037, "band_gap_with_spin_orbit_eV": 0.0, "states_at_fermi_level_with_spin_orbit_per_eV_per_atom": 1.19, "dimensions_of_bonding": 3, "is_polar": true, "nearest_neighbours_Å": {"Pd–Pd": 2.74, "Pd–Au": 2.76, "Pd–Te": 2.76}, "neighbours": {"Pd1, Pd2 and Pd5": "12 Pd at 2.74 to 2.90 Å [anticuboctahedron]", "Pd3": "11 Pd at 2.74 to 2.89 Å and 1 Te at 2.90 Å", "Pd4": "11 Pd at 2.74 to 2.89 Å and 1 Au at 2.86 Å [cuboctahedron]", "Pd6": "2 Au at 2.76 and 2.78 Å, 2 Te at 2.76 and 2.78 Å and 8 Pd at 2.80 to 2.90 Å", "Pd7": "10 Pd at 2.76 to 2.93 Å, 1 Te at 2.77 Å and 1 Au at 2.79 Å", "Au": "10 Pd at 2.76 to 2.86 Å and 2 Te at 2.89 Å", "Te": "10 Pd at 2.76 to 2.90 Å and 2 Au at 2.89 Å [TePd₁₀Au₂ anticuboctahedron]"}, "lowest_mixture_of_other_formulas": [{"formula": "Pd5Te", "space_group": "C2/m", "share_of_atoms": 0.375, "formation_energy_eV_per_atom": -0.208, "structure_is_by_analogy": true}, {"formula": "Pd", "share_of_atoms": 0.375}, {"formula": "Pd3Au", "space_group": "Pm-3m", "share_of_atoms": 0.25, "formation_energy_eV_per_atom": -0.055, "structure_is_from": "the Materials Project"}], "energy_above_that_mixture_meV_per_atom": 55}, "notes_on_the_results": {"notes": ["The magnetic order is undecided, since the lowest states are too close to rank with confidence. DFT often gives a metal weak moments that the real one lacks, so this one's may not be real."]}, "run_times": {"relaxation_and_ground_state": ["The learned potential PET-MAD, first guess at the structure, which DFT may not use (16 atoms): 9 s on 4 vCPUs (AMD EPYC).", "r²SCAN single point, 2 runs (16 atoms): 31 s (144 k-points, light settings) and 67 s (48 k-points, spin-polarised) on 4 vCPUs (Intel Xeon).", "r²SCAN single point, 37 runs (spin-polarised): from 15 s (16 atoms, 144 k-points, light settings) to 7.8 min (32 atoms, 480 k-points) on 16 vCPUs, summing to 32 min.", "r²SCAN relaxation (16 atoms, 180 k-points, spin-polarised, 6 steps): 2.2 min on 16 vCPUs (Intel Xeon).", "r²SCAN single point, 17 runs (spin-polarised, light settings): from 2.0 min to 5.3 min (both of those: 16 atoms, 144 k-points) on 16 vCPUs (Intel Xeon), summing to 49 min.", "r²SCAN single point with band energies (16 atoms, 960 k-points, bands at 154 k-points, spin-polarised): 3.1 min on 16 vCPUs (Intel Xeon).", "r²SCAN single point with density of states (16 atoms, 90 k-points, 720-point k-mesh for the density of states, spin-polarised): 55 s on 16 vCPUs (Intel Xeon).", "r²SCAN+SOC single point with density of states (16 atoms, 90 k-points, 720-point k-mesh for the density of states): 93 s on 16 vCPUs (AMD EPYC).", "Together these used 24 vCPU-hours."]}}